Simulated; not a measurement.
{"formula": "TiNi14Al", "space_group": "P4/mmm", "property": "electric field gradients and quadrupole couplings", "method": {"name": "r²SCAN", "program": "our DFT code", "known_error": "In our tests on 74 crystals, none a known magnet or with a U, 83 quadrupole couplings lay typically 10% from the measured ones, but small ones can be far off, and in four salts with nearly degenerate d orbitals Fe's Mössbauer splittings were mostly 1.6 to 3 times too large."}, "notes": ["The gradients are for atoms at rest. Vzz is the tensor's principal value of largest size. A coupling is the size of eQVzz/h, for the isotope's tabulated quadrupole moment Q (Stone, IAEA, INDC(NDS)-0833, 2021). A site's number counts its element's sites in the structure's order.", "The gradients are those of the magnetic state, whose order, uneven filling of the orbitals or slight distortion can give a site a gradient or an asymmetry that the structure's symmetry forbids. Where it makes a site's atoms differ, the largest is given. An NQR line leaves out the hyperfine field of that order, which would split it.", "The remaining notes are on the crystal's structure and ground state.", "r²SCAN can give a metal moments that are too large, or that the real one lacks, and can choose the wrong order."], "caution": "Some of these results are doubtful; see the notes after them.", "structure": {"cell": {"a": 4.967, "c": 7.054}, "sites": [["Ti", "1a", 0, 0, 0], ["Ni", "1b", 0, 0, 0.5], ["Ni", "1d", 0.5, 0.5, 0.5], ["Ni", "2e", 0, 0.5, 0.5], ["Ni", "2f", 0, 0.5, 0], ["Ni", "8r", 0.2508, 0.2508, 0.256], ["Al", "1c", 0.5, 0.5, 0]], "relaxed_in": "r²SCAN", "starting_structure": "a calculated one from the Alexandria database"}, "values": {"sites": {"Ti": {"Vzz_1e21_V_per_m2": -1.33, "asymmetry": 0.0, "isotope": "49Ti", "quadrupole_coupling_size_MHz": 7.92, "highest_NQR_line_MHz": 1.7}, "Ni1": {"Vzz_1e21_V_per_m2": 2.42, "asymmetry": 0.0, "isotope": "61Ni", "quadrupole_coupling_size_MHz": 9.48, "highest_NQR_line_MHz": 4.74}, "Ni2": {"Vzz_1e21_V_per_m2": -1.34, "asymmetry": 0.0, "isotope": "61Ni", "quadrupole_coupling_size_MHz": 5.24, "highest_NQR_line_MHz": 2.62}, "Ni3": {"Vzz_1e21_V_per_m2": 1.43, "asymmetry": 0.44, "isotope": "61Ni", "quadrupole_coupling_size_MHz": 5.6, "highest_NQR_line_MHz": 2.89}, "Ni4": {"Vzz_1e21_V_per_m2": 3.52, "asymmetry": 0.59, "isotope": "61Ni", "quadrupole_coupling_size_MHz": 13.8, "highest_NQR_line_MHz": 7.28}, "Ni5": {"Vzz_1e21_V_per_m2": 0.38, "asymmetry": 0.83, "isotope": "61Ni", "quadrupole_coupling_size_MHz": 1.49, "highest_NQR_line_MHz": 0.825}, "Al": {"Vzz_1e21_V_per_m2": 0.02}}}, "ground_state": {"method": "r²SCAN", "program": "our DFT code", "energy_above_hull_meV_per_atom": 40, "magnetic_order": "ferromagnetic"}, "notes_on_the_results": {"notes": ["By Löwdin's projections, Al's p orbital along the axis of Vzz holds 0.92 electrons, and the two across it 0.92 each on average. These counts move charge from anions to cations, so they compare only between sites with like neighbours, and to about 0.03 electron. In our tests an imbalance of under 0.2 electron followed the gradient poorly.", "The gradient at Ni1, Ni2, Ni3, Ni4 and Ni5 is less sure than the known error says. In our repeats of gradients over 0.3 × 10²¹ V/m² that passed our other checks, our DFT code's and VASP's sizes differed by over a quarter at 17 of 48 sites of Ni and 12 of 44 of Ir, against 4% of all others.", "At Ti, Ni1, Ni2, Ni3, Ni4 and Ni5, a coarser mesh of k-points may change the gradient by up to a quarter, or by 0.04 × 10²¹ V/m² where it is small.", "At Al the asymmetry comes out as 0.00, with Vzz along c, and 27Al's coupling and highest NQR line as 0.063 and 0.019 MHz. Only Vzz is given as a value, and it shows only that the gradient is near zero, since in a metal so small a one may be mostly the k-mesh's noise.", "Where the asymmetry is near 1, Vzz's sign and axis say little."]}, "run_times": {"this_property": ["Our DFT code, r²SCAN single point with electric field gradients, 2 runs (16 atoms, spin-polarised): 41 s (490 k-points) and 87 s (1,134 k-points) on 16 vCPUs (Intel Xeon).", "Our DFT code, r²SCAN single point (16 atoms, 1,176 k-points, spin-polarised): 2.1 min on 16 vCPUs (Intel Xeon).", "Together these used 68 vCPU-minutes."]}}